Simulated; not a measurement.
{"formula": "Pb13O10Br6", "space_group": "C2/c", "property": "spin–orbit splittings at the band edges", "method": {"name": "r²SCAN with spin–orbit coupling", "program": "dft", "known_error": "In our tests on 11 semiconductors with no atom heavier than tellurium, r²SCAN's split-off energies were typically 5% under the measured ones (in Carrier and Wei, arXiv:cond-mat/0403409), while its gaps are usually too narrow, and its spin splittings have had only one test against measurement (Sakano et al., arXiv:1205.3005)."}, "notes": ["The bands, and so the gap, were made self-consistent with spin–orbit coupling, with no atom moved.", "The crystal has an inversion, which with time reversal keeps every level twofold, so no band's spins are split.", "Coordinates of k are in the reciprocal axes of the conventional cell.", "The remaining notes are on the crystal's structure and ground state.", "The gap in r²SCAN is typically 20 to 30% too narrow, by our tests.", "With spin–orbit coupling a gap in r²SCAN is usually too narrow, so it needn't be nearer the real one than the gap without."], "caution": "The crystal's structure or ground state is in some doubt; see the notes after the results.", "values": {"r²SCAN_gap_without_the_coupling_eV": 2.45, "r²SCAN_gap_with_the_coupling_eV": 2.34, "valence_top_at": "near k = (0.42, 0, 0.04)", "conduction_bottom_at": "Γ", "valence_spin_splitting_meV": 0, "valence_spin_splitting_coefficient_α_eV_Å": 0, "conduction_spin_splitting_meV": 0, "conduction_spin_splitting_coefficient_α_eV_Å": 0}, "structure": {"cell": {"a": 16.525, "b": 7.302, "c": 24.211, "beta": 98.33}, "sites": [["Pb", "4e", 0, 0.2181, 0.25], ["Pb", "8f", 0.0474, 0.2388, 0.0114], ["Pb", "8f", 0.0824, 0.0718, 0.6314], ["Pb", "8f", 0.1051, 0.2173, 0.7934], ["Pb", "8f", 0.1356, 0.0752, 0.4185], ["Pb", "8f", 0.1763, 0.4308, 0.1493], ["Pb", "8f", 0.2337, 0.3956, 0.9384], ["O", "8f", 0.0096, 0.0093, 0.9419], ["O", "8f", 0.0234, 0.003, 0.3169], ["O", "8f", 0.1409, 0.1883, 0.0977], ["O", "8f", 0.172, 0.1554, 0.9817], ["O", "8f", 0.1952, 0.1484, 0.8656], ["Br", "8f", 0.0308, 0.4725, 0.8686], ["Br", "8f", 0.161, 0.3417, 0.5401], ["Br", "8f", 0.1861, 0.1661, 0.2503]], "relaxed_in": "r²SCAN", "starting_structure": "a calculated one from the Materials Project"}, "ground_state": {"method": "r²SCAN", "program": "dft", "energy_above_hull_meV_per_atom": 0, "magnetic_order": "none"}, "notes_on_the_results": {"notes": ["Without the coupling, neither edge is a threefold level that lies clear of the other bands, so no split-off energy is given.", "The remaining notes are on the crystal's structure and ground state.", "The ground state's band edges weren't searched for again with spin–orbit coupling, so its gap with that may be too wide."]}, "run_times": {"this_property": ["r²SCAN+SOC single point with band energies (58 atoms, 12 k-points, with a search for the band edges over many further k-points): 72 s on 16 vCPUs (AMD EPYC)."]}}